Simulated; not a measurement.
{"formula": "CrGeOS", "space_group": "Imm2", "property": "band gap", "method": {"name": "HSE06, without phonons or spin–orbit coupling", "program": "dft", "known_error": "In our tests HSE06 left no gap in two magnets that are measured to have one of about 1 eV or more."}, "notes": ["The calculation keeps the crystal's symmetry, so it could miss a gap that needs orbitals or charges to order, or atoms to pair.", "The remaining notes are on the crystal's structure and ground state.", "Without a U, r²SCAN+rVV10 can turn an insulating sulfide or selenide with moments into a metal, as r²SCAN did GaV₄S₈ in our tests, though most such metals had no gap in HSE06 either.", "r²SCAN+rVV10 can give a metal moments that are too large, or that the real one lacks, and can choose the wrong order."], "caution": "The crystal's structure or ground state is in some doubt; see the notes after the results.", "values": {"band_gap_eV": 0.0}, "structure": {"cell": {"a": 3.123, "b": 3.148, "c": 13.726}, "sites": [["Cr", "2a", 0, 0, 0], ["Ge", "2b", 0, 0.5, 0.2734], ["O", "2a", 0, 0, 0.858], ["S", "2a", 0, 0, 0.5555]], "relaxed_in": "r²SCAN+rVV10", "starting_structure": "a calculated one from the Alexandria database"}, "ground_state": {"method": "r²SCAN+rVV10", "program": "dft", "energy_above_hull_meV_per_atom": 459, "band_gap_eV": 0.0, "magnetic_order": "antiferromagnetic"}, "notes_on_the_results": {"notes": ["The remaining notes are on the crystal's structure and ground state.", "Another structure of this formula, one from Alexandria in space group Cm, lies 73 meV per atom below the crystal."]}, "run_times": {"this_property": ["HSE06 single point with band energies (8 atoms, 96 k-points, bands at 10 k-points, spin-polarised): 69 s on 16 vCPUs (Intel Xeon).", "PBEsol+U single point, 2 runs (8 atoms, 36 k-points, spin-polarised): 6 to 7 s each on 4 vCPUs (Intel Xeon).", "PBEsol+U search for the lowest filling of the orbitals (8 atoms, 36 k-points, spin-polarised, light settings): 41 s on 4 vCPUs (Intel Xeon).", "HSE06 single point (8 atoms, 96 k-points, spin-polarised): 28 s on 16 vCPUs (Intel Xeon).", "Together these used 29 vCPU-minutes."]}}